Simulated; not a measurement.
{"formula": "FeIr5", "space_group": "P-62m", "property": "orbital make-up of the electronic states", "method": {"name": "r²SCAN, with Löwdin's projections of the states", "program": "our DFT code", "known_error": "In our tests on 61 crystals, our DFT code and VASP agreed within 0.05 eV on a centre and 1 point on a share nine times in ten, but another choice of orbitals often changes a share by 10 to 60% of itself, and typically moves a centre by 0.1 eV, or by 0.3 for an early metal's d and 0.7 for a metal's p."}, "notes": ["Our DFT code projects the states on free atoms' orbitals, made orthogonal by Löwdin's method, and our own script averages over energy, so counts and shares are approximate.", "A shell's centre is the mean energy of the middle 80% of its filled states, over all its element's atoms, and its marks are the means around their 10% and 90% points. Its count includes its share of the bonds, so a formally empty shell has one too.", "Energies are from the Fermi level, and states are counted down to −12 eV. A shell may have gaps between its marks, so its centre is a mean and needn't be a level. Weight in a distant band can pull a mark far out, and the centre too.", "Densities of states are of both spins, and are converged to about 5%, except beside narrow peaks and in dips. Those at the Fermi level are averaged over about 0.1 eV, so beside a steep edge they take in its tail.", "The rest of the states lies in shells that aren't named, such as most elements' outer s, or in no orbital, as between the atoms. Most metals' empty p shells aren't projected on, so their neighbours' counts and shares take in part of that weight.", "These states are calculated without spin–orbit coupling, which would split Ir 5d.", "The remaining notes are on the crystal's structure and ground state.", "r²SCAN puts the magnetic metals Cr, Fe and Co too low in energy beside many of their compounds, so one that has been made can seem unstable, most of all where that element is among its competing phases.", "r²SCAN can give a metal moments that are too large, or that the real one lacks, and can choose the wrong order."], "caution": "The crystal's structure or ground state is in some doubt; see the notes after the results.", "structure": {"cell": {"a": 4.71, "c": 4.357}, "sites": [["Fe", "1a", 0, 0, 0], ["Ir", "2c", "1/3", "2/3", 0], ["Ir", "3g", 0.3333, 0, 0.5]], "relaxed_in": "r²SCAN", "starting_structure": "a calculated one from the Alexandria database"}, "values": {"filled_shells": {"Fe 3d": {"electrons_per_atom": 6.5, "centre_eV": -3.52, "lower_mark_eV": -5.9, "upper_mark_eV": -1.0}, "Ir 5d": {"electrons_per_atom": 7.9, "centre_eV": -3.96, "lower_mark_eV": -6.9, "upper_mark_eV": -0.9}}, "states_at_the_fermi_level_per_eV_per_atom": 1.03, "mean_states_per_eV_per_atom_in_ranges_from_the_fermi_level": {"−1.5 to 0 eV": 0.94, "−0.3 to 0 eV": 0.76, "0 to 0.3 eV": 0.96, "0 to 1.5 eV": 1.16}, "shares_at_the_fermi_level_percent": {"Ir 5d": 82, "Fe 3d": 10, "the rest": 8}, "states_at_the_fermi_level_per_eV_per_atom_of_its_element": {"Fe 3d": 0.63, "Ir 5d": 1.01}}, "ground_state": {"method": "r²SCAN", "program": "our DFT code", "energy_above_hull_meV_per_atom": 69, "magnetic_order": "antiferromagnetic"}, "notes_on_the_results": {"notes": ["Within 1.5 eV of the Fermi level the density of states, per eV and atom and averaged over about 0.1 eV, is highest (1.67) at +1.25 eV. Within 1.5 eV of the Fermi level it is lowest (0.66) at −0.15 eV.", "The remaining notes are on the crystal's structure and ground state.", "Another structure of this formula, one from Alexandria in space group Cmmm, lies 47 meV per atom below the crystal."]}, "run_times": {"this_property": ["Our DFT code, r²SCAN single point with density of states (12 atoms, 324 k-points, 2,048-point k-mesh for the density of states, spin-polarised): 44 s on 16 vCPUs (AMD EPYC)."]}}